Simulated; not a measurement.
{"formula": "La3MnInS7", "space_group": "P6_3", "property": "dielectric response", "method": {"name": "r²SCAN finite displacements for the vibrations and the Born charges, by forces and Berry phases, and HSE06 perturbation theory for the electronic permittivity, at 0 K, in its magnetic order", "program": "dft", "known_error": "In our tests of this method on magnetic insulators in which HSE06 gave a value, most of them with a U, the electronic permittivity was typically 5% from the measured one (12 crystals, whose mean errors reached 10%), and the static one typically 7% (15, many measured at room temperature, whose mean errors reached 21%)."}, "notes": ["Perturbation theory here doesn't take r²SCAN with spin, so the electronic permittivity is HSE06's, on the same structure.", "The indices and the reflectance, at normal incidence, hold well below the gap and above the vibrations, and the polarisability is by Clausius and Mossotti's relation. A single permittivity is a mean over directions, and the single index and the reflectance follow from the mean electronic permittivity. The principal indices are listed lowest first, and the birefringence is their spread.", "Tensors have x along a and y in the plane of a and b, and a Born tensor is that of the atom at its site's listed position, with a row for each direction of the field. An element's sites are numbered in the structure's order.", "The listed frequencies are harmonic, at Γ and transverse, with each degenerate set given once. Stability away from Γ wasn't calculated.", "The static permittivity is for a cell that keeps its shape, so it leaves out any part from a piezoelectric strain.", "The remaining notes are on the crystal's structure and ground state.", "r²SCAN can choose the wrong magnetic order, or give one to a crystal that really has none."], "caution": "The crystal's structure or ground state is in some doubt; see the notes after the results.", "structure": {"cell": {"a": 10.237, "c": 6.33}, "sites": [["La", "6c", 0.1473, 0.375, 0], ["Mn", "2a", 0, 0, 0.3006], ["In", "2b", "1/3", "2/3", 0.4268], ["S", "2b", "1/3", "2/3", 0.8064], ["S", "6c", 0.0846, 0.5711, 0.2591], ["S", "6c", 0.095, 0.2321, 0.5672]], "relaxed_in": "r²SCAN", "starting_structure": "a guess, made by putting other elements into another crystal's structure, and relaxing or resizing it with learned potentials"}, "values": {"static_permittivity": 18.2, "electronic_permittivity": 6.23, "ionic_permittivity": 12.0, "refractive_index": 2.5, "principal_refractive_indices": [2.486, 2.486, 2.517], "birefringence": 0.032, "reflectance_below_the_gap": 0.183, "electronic_polarisability_Å3_per_formula_unit": 43.6, "static_permittivity_tensor": [[16.7, 0, 0], [0, 16.7, 0], [0, 0, 21.3]], "electronic_permittivity_tensor": [[6.18, 0, 0], [0, 6.18, 0], [0, 0, 6.34]], "born_charges_e": [{"site": "La", "mean": 4.3, "tensor": [[3.73, -0.18, 0.32], [-0.07, 5.33, 0.55], [0.23, -0.04, 3.82]]}, {"site": "Mn", "mean": 2.26, "tensor": [[1.9, -0.03, 0], [0.03, 1.9, 0], [0, 0, 3.0]]}, {"site": "In", "mean": 2.82, "tensor": [[2.62, 0.06, 0], [-0.06, 2.62, 0], [0, 0, 3.2]]}, {"site": "S1", "mean": -2.53, "tensor": [[-2.42, -0.02, 0], [0.02, -2.42, 0], [0, 0, -2.74]]}, {"site": "S2", "mean": -2.47, "tensor": [[-2.72, 0.28, 0.33], [0.33, -2.59, -0.14], [0.51, -0.1, -2.1]]}, {"site": "S3", "mean": -2.67, "tensor": [[-2.88, -0.03, 0.13], [-0.18, -2.28, -0.37], [0.06, -0.21, -2.87]]}], "infrared_active_frequencies_cm-1": [48, 69, 77, 81, 94, 122, 131, 137, 153, 162, 175, 181, 206, 207, 211, 219, 238, 262, 278, 311, 320, 357], "permittivity_that_each_adds": [0.19, 0.03, 0.24, 0.11, 0.01, 0.27, 0.56, 3.28, 2.1, 0.02, 0.31, 2.06, 1.16, 0.5, 0.07, 0.03, 0.81, 0.03, 0.01, 0.14, 0.01, 0.09], "other_optical_frequencies_cm-1": [66, 74, 75, 77, 86, 104, 123, 132, 138, 163, 173, 175, 186, 203, 218, 226, 230, 231, 243, 259, 265, 317, 325, 358], "highest_polar_longitudinal_frequency_cm-1": 371}, "ground_state": {"method": "r²SCAN", "program": "dft", "energy_above_hull_meV_per_atom": 0, "magnetic_order": "antiferromagnetic"}, "notes_on_the_results": {"notes": ["Of the 12.0 that the ions add to the mean permittivity, 3.28 comes from the vibration at 137 cm⁻¹ (kinetic energy 60% S and 31% Mn), 2.10 from that at 153 cm⁻¹ (84% S and 14% La) and 2.06 from that at 181 cm⁻¹ (75% S and 17% Mn). The lowest vibration that adds 0.1 or more is at 48 cm⁻¹ (82% La and 15% S), and adds 0.19. The polar vibrations' mean frequency, weighted by what each adds and taken over inverse squares, is 142 cm⁻¹.", "The lowest optical vibration's kinetic energy is 82% La and 15% S, and the highest one's 86% S and 14% In.", "For comparison, the crystal was relaxed again and calculated wholly in PBEsol, with a U of 3.9 eV on Mn. Its volume there is 4.3% smaller. Its gap on the k-mesh is then 2.21 eV. That gives a mean electronic permittivity of 7.68 and a static one of 19.8, with the lowest vibration at 48 cm⁻¹. That relaxation, and any run in PBEsol with phonons or Berry phases, count in this record's times, but not in its values.", "The remaining notes are on the crystal's structure and ground state.", "Without a U, the gap in r²SCAN of a compound with moments on an open d shell can be several times too narrow."]}, "run_times": {"this_property": ["r²SCAN finite-difference Γ-point phonons with their ground state (24 atoms, 45 k-points, spin-polarised): 43 min on 16 vCPUs (Intel Xeon).", "r²SCAN single point with Berry-phase polarisation, 25 runs (24 atoms, 45 k-points, spin-polarised): 20 to 93 s each on 16 vCPUs, summing to 19 min.", "HSE06 single point (24 atoms, 12 k-points, spin-polarised): 73 s on 16 vCPUs (Intel Xeon).", "HSE06 DFPT permittivity and Born charges with their ground state (24 atoms, 12 k-points, further k-points of its own for the field's response, spin-polarised): 14 min on 32 vCPUs (Intel Xeon).", "PBEsol+U single point (24 atoms, 36 k-points, spin-polarised): 38 s on 4 vCPUs (AMD EPYC).", "PBEsol+U single point (24 atoms, 96 k-points, spin-polarised): 26 s on 16 vCPUs (AMD EPYC).", "PBEsol+U relaxation (24 atoms, 36 k-points, spin-polarised, 6 steps): 45 s on 16 vCPUs (AMD EPYC).", "PBEsol+U single point with band energies, 3 runs (24 atoms, 96 k-points, spin-polarised): from 44 s (bands at 32 k-points) to 98 s (bands at 134 k-points) on 16 vCPUs (AMD EPYC), summing to 3.9 min.", "PBEsol+U DFPT Γ-point phonons, permittivity and Born charges with their ground state (24 atoms, 45 k-points, further k-points of its own for the field's response, spin-polarised): 4.9 min on 16 vCPUs (AMD EPYC).", "Together these used 27 vCPU-hours."]}}